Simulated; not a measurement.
{"formula": "YZrCo8B2", "space_group": "Cmmm", "property": "altermagnetism and spin splitting", "method": {"name": "r²SCAN", "program": "dft", "known_error": "Its classing of a given order agreed with a second analysis for all 137 antiferromagnets in our tests, so it is as sure as the calculated order and structure."}, "notes": ["These values belong to the calculated collinear order, which may well not be the real one, and another order would have others.", "The remaining notes are on the crystal's structure and ground state.", "r²SCAN puts the magnetic metals Cr, Fe and Co too low in energy beside many of their compounds, so one that has been made can seem unstable, most of all where that element is among its competing phases.", "r²SCAN can give a metal moments that are too large, or that the real one lacks, and can choose the wrong order."], "values": {"is_altermagnet": false, "largest_spin_moment_within_a_sphere_μB": 1.93}, "structure": {"cell": {"a": 5.025, "b": 8.43, "c": 6.802}, "sites": [["Y", "2a", 0, 0, 0], ["Zr", "2d", 0, 0, 0.5], ["Co", "4i", 0, 0.3311, 0], ["Co", "4l", 0, 0.5, 0.2825], ["Co", "8m", 0.25, 0.25, 0.2892], ["B", "4j", 0, 0.3328, 0.5]], "relaxed_in": "r²SCAN", "starting_structure": "a calculated one, made by putting other elements into a structure from the Materials Project or the Crystallography Open Database and relaxing it with the learned potential PET-OMat"}, "ground_state": {"method": "r²SCAN", "program": "dft", "energy_above_hull_meV_per_atom": 91, "magnetic_order": "antiferromagnetic"}, "notes_on_the_results": {"notes": ["In the calculated order, spins are parallel out to 2.51 Å, and opposed in all of the Co3–Co3 pairs at 2.87 Å and in all of the Co2–Co2 pairs at 2.96 Å. An element's sites are numbered as they come in the structure. The real crystal's pattern can be another.", "It isn't an altermagnet, since a translation takes one spin's atoms to the other's, which makes the two spins' bands the same at every k-point. None of the orders that were searched is one."]}}